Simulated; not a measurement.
{"formula": "Ca2BiNiO6", "space_group": "P2_1/m", "property": "electric field gradients and quadrupole couplings", "method": {"name": "r²SCAN+U (U = 2.4 eV on Ni)", "program": "our DFT code", "known_error": "In our tests on 74 crystals, none a known magnet or with a U, 83 quadrupole couplings lay typically 10% from the measured ones, but small ones can be far off, and in four salts with nearly degenerate d orbitals Fe's Mössbauer splittings were mostly 1.6 to 3 times too large."}, "notes": ["The gradients are for atoms at rest. Vzz is the tensor's principal value of largest size. A coupling is the size of eQVzz/h, for the isotope's tabulated quadrupole moment Q (Stone, IAEA, INDC(NDS)-0833, 2021, and for Bi arXiv:2503.19488). A site's number counts its element's sites in the structure's order. The gradients are calculated with harder PAW data than usual, which can change the gradients at elements other than Bi by about a tenth.", "Spin–orbit coupling is left out, which can move the gradients at and beside Bi. In our tests it moved some heavy elements' by next to nothing, and Bi's in Bi₂Se₃ by over half.", "The gradient at Ni is less sure than the known error says. In our repeats of gradients over 0.3 × 10²¹ V/m² that passed our other checks, our DFT code's and VASP's sizes differed by over a quarter at 17 of 48 sites of Ni and 12 of 44 of Ir, against 4% of all others.", "The gradients are those of the magnetic state, whose order, uneven filling of the orbitals or slight distortion can give a site a gradient or an asymmetry that the structure's symmetry forbids. Where it makes a site's atoms differ, the largest is given. An NQR line leaves out the hyperfine field of that order, which would split it.", "The remaining notes are on the crystal's structure and ground state.", "r²SCAN+U can choose the wrong magnetic order, or give one to a crystal that really has none."], "caution": "The crystal's structure or ground state is in some doubt; see the notes after the results.", "structure": {"cell": {"a": 5.423, "b": 7.89, "c": 5.718, "beta": 91.7}, "sites": [["Ca", "2e", 0.0182, 0.25, 0.4174], ["Ca", "2e", 0.4759, 0.25, 0.9473], ["Ni", "2a", 0, 0, 0], ["Bi", "2d", 0.5, 0, 0.5], ["O", "2e", 0.6187, 0.25, 0.5421], ["O", "2e", 0.9012, 0.25, 0.0275], ["O", "4f", 0.1984, 0.0539, 0.6984], ["O", "4f", 0.2936, 0.0563, 0.1921]], "relaxed_in": "r²SCAN+U (U = 2.4 eV on Ni)", "starting_structure": "a guess, made by putting other elements into a known structure and scaling its cell"}, "values": {"sites": {"Ca1": {"Vzz_1e21_V_per_m2": -2.89, "asymmetry": 0.27, "isotope": "43Ca", "quadrupole_coupling_size_MHz": 2.85, "highest_NQR_line_MHz": 0.606}, "Ca2": {"Vzz_1e21_V_per_m2": -2.47, "asymmetry": 0.06, "isotope": "43Ca", "quadrupole_coupling_size_MHz": 2.44, "highest_NQR_line_MHz": 0.523}, "Ni": {"Vzz_1e21_V_per_m2": 4.0, "asymmetry": 0.08, "isotope": "61Ni", "quadrupole_coupling_size_MHz": 15.7, "highest_NQR_line_MHz": 7.84}, "Bi": {"Vzz_1e21_V_per_m2": -21.6, "asymmetry": 0.61, "Vzz_axis": "towards a neighbouring O", "isotope": "209Bi", "quadrupole_coupling_size_MHz": 220, "highest_NQR_line_MHz": 35.6}, "O1": {"Vzz_1e21_V_per_m2": 10.3, "asymmetry": 0.29, "isotope": "17O", "quadrupole_coupling_size_MHz": 6.4, "highest_NQR_line_MHz": 1.89}, "O2": {"Vzz_1e21_V_per_m2": 14.4, "asymmetry": 0.64, "isotope": "17O", "quadrupole_coupling_size_MHz": 8.94, "highest_NQR_line_MHz": 2.51}, "O3": {"Vzz_1e21_V_per_m2": 13.2, "asymmetry": 0.15, "isotope": "17O", "quadrupole_coupling_size_MHz": 8.19, "highest_NQR_line_MHz": 2.44}, "O4": {"Vzz_1e21_V_per_m2": 12.8, "asymmetry": 0.17, "isotope": "17O", "quadrupole_coupling_size_MHz": 7.9, "highest_NQR_line_MHz": 2.36}}}, "ground_state": {"method": "r²SCAN+U", "program": "our DFT code", "energy_above_hull_meV_per_atom": 82, "magnetic_order": "ferromagnetic"}, "notes_on_the_results": {"notes": ["By Löwdin's projections, Bi's p orbital along the axis of Vzz holds 0.58 electrons, and the two across it 0.57 each on average. These counts move charge from anions to cations, so they compare only between sites with like neighbours, and to about 0.03 electron. In our tests an imbalance of under 0.2 electron followed the gradient poorly.", "At Ca1, Ca2, Ni, O1, O2, O3 and O4, a coarser mesh of k-points may change the gradient by up to a quarter, or by 0.04 × 10²¹ V/m² where it is small.", "The remaining notes are on the crystal's structure and ground state.", "Another structure of this formula, one from the Materials Project in space group C2/m, lies 11 meV per atom below the crystal.", "The electrons with a U may settle in several states, and this is the lowest that a search found in this cell.", "The crystal comes out as a metal with its U, which suits insulators: a U favours moments, and an order of charges or orbitals that would open a gap can be missed."]}, "run_times": {"this_property": ["Our DFT code, r²SCAN+U single point with electric field gradients, 2 runs (20 atoms, spin-polarised, 800 eV cutoff): 3.6 min (360 k-points) and 7.3 min (768 k-points) on 16 vCPUs (AMD EPYC).", "Our DFT code, r²SCAN+U single point (20 atoms, 480 k-points, spin-polarised): 2.1 min on 16 vCPUs (AMD EPYC).", "Together these used 3.5 vCPU-hours."]}}